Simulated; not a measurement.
{"formula": "La4MgRu", "space_group": "F-43m", "property": "vacancy", "of": {"defect": "La vacancy", "site": ["La", "24f", 0.3095, 0, 0], "charge": 0}, "method": {"name": "r²SCAN supercell, relaxed in a fixed cell", "program": "dft", "known_error": "In 25 pure metals the vacancy's energy was 0.3 eV from the measured one on average and up to 1.1 eV off; no alloy or metallic compound was checked, and of magnetic compounds only two oxides, whose O vacancies were 0.3 and 0.9 eV too high."}, "notes": ["It is in a supercell of 48 atoms that repeats every 10.1 Å.", "In the compound the chemical potential of La is at most its element's, and wherever it is lower, the vacancy costs less by as much.", "An element's sites are numbered in the order in which the structure lists them."], "values": {"formation_energy_with_its_atom_put_in_its_element_eV": 1.47, "the_same_with_no_atom_moved_eV": 1.8, "element_as": "double hcp La (space group P6_3/mmc)", "change_of_net_moment_muB": 0.0}, "structure": {"cell": {"a": 14.325}, "sites": [["La", "16e", 0.0939, 0.0939, 0.0939], ["La", "24f", 0.3095, 0, 0], ["La", "24g", 0.5634, 0.25, 0.25], ["Mg", "16e", 0.3275, 0.3275, 0.3275], ["Ru", "16e", 0.8858, 0.8858, 0.8858]], "relaxed_in": "r²SCAN", "starting_structure": "a calculated one from the Materials Project"}, "ground_state": {"method": "r²SCAN", "program": "dft", "energy_above_hull_meV_per_atom": 0, "magnetic_order": "none"}, "notes_on_the_results": {"notes": ["Of the sites that DFT relaxed, the cheapest is La2.", "Relaxing moves the nearest atoms: 2 Mg by under 0.01 Å; 10 La by 0.06 Å inwards on average; 2 Ru by 0.29 Å outwards on average.", "The vacancy is set against the supercell relaxed without it, which lies 0.04 eV under the undistorted crystal. A learned potential (PET-OMat) gave DFT its first guesses, and found no other low minimum by pushing the atoms around this vacancy. From the undistorted crystal, DFT reached the same energy. Also relaxed: La3, 0.81 eV higher (its largest move is Ru's 0.42 Å). That comparison is only on the relaxation's coarser k-points. A further site was relaxed only with that potential, which can't rule out La1."]}, "run_times": {"this_property": ["The learned potential PET-OMat, relaxations of a supercell with a vacancy (47 atoms, 3 defect positions): 52 s on 16 vCPUs (AMD EPYC).", "r²SCAN relaxation in a fixed cell, 5 runs (16 k-points): from 97 s (47 atoms, 7 steps) to 2.2 min (48 atoms, 8 steps) on 16 vCPUs (AMD EPYC), summing to 9.7 min.", "r²SCAN single point, 13 runs: from 24 s (24 atoms, 6×6×6 k-mesh) to 9.3 min (47 atoms, 16 k-points, spin-polarised) on 16 vCPUs (AMD EPYC), summing to 65 min.", "r²SCAN single point (24 atoms, 32 k-points): 30 s on 4 vCPUs (AMD EPYC).", "Together these used 20 vCPU-hours.", "Its runs, timed or not, include those on the perfect crystal, but not any shared ones behind its element's energy."]}}